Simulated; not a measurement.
{"formula": "Ca2Rh3Ir", "space_group": "R-3m", "property": "electron–phonon coupling and superconductivity", "method": {"name": "An attempt at harmonic phonons and their coupling to the electrons by linear response in r²SCAN, without spin–orbit coupling, and then at the isotropic Eliashberg equations, with an assumed μ* of 0.13, the conventional value (arXiv:cond-mat/9604124), which we take at the phonons' root mean square energy", "program": "dft", "known_error": "In our tests on 39 superconductors it gave 0.3 to 5.5 times the measured transition temperature, and typically 1.3 times, on 20 its λ was typically 1.5 times the value inferred from experiment, and a few metals that hardly superconduct, or don't, got transitions of up to 12 K."}, "notes": ["The DFT code relaxed the crystal again in r²SCAN, where its volume is the same. Linear response gave its harmonic phonons and their coupling to the electrons, on a mesh that stands for a supercell 13 Å wide. The electrons' smearing of 0.4 eV, with which the phonons were calculated, can hide a weak charge-density wave. For the sums over the Fermi surface, the phonons and their coupling were interpolated onto a much denser mesh."], "caution": "Some of these results are doubtful; see the notes after them.", "structure": {"cell": {"a": 5.339, "c": 12.863}, "sites": [["Ca", "6c", 0, 0, 0.3742], ["Rh", "9d", 0.5, 0, 0.5], ["Ir", "3a", 0, 0, 0]], "relaxed_in": "r²SCAN", "starting_structure": "a calculated one from the Alexandria database"}, "values": {"electron_phonon_coupling_lambda": null, "superconducting_temperature_K": null}, "ground_state": {"method": "r²SCAN", "program": "dft", "energy_above_hull_meV_per_atom": 7, "magnetic_order": "ferromagnetic", "kind_of_order_is_decided_in_this_method": false}, "notes_on_the_results": {"notes": ["No value is given. The ground state has moments, which a run in PBEsol didn't keep, and this calculation is of the crystal without them.", "The run's numbers follow all the same. They may be far off.", "Coupling: λ = 1.93, with 1.01 states per eV per atom at r²SCAN's Fermi level. The density of states is averaged over much less than 0.1 eV, and a mean over that range differs from it. The phonons that couple have a logarithmic mean of 8.9 meV and a root mean square of 10.6 meV, so λ⟨ω²⟩ = 215 meV². That product goes inversely as the mass of the atoms that move, so it weighs light atoms most, and compares the strength of scattering only between crystals of like masses. The highest phonon is 31.3 meV.", "Phonons under 8.7 meV give half of λ. By wavevector, the 33% of the zone that couples most strongly gives half. The three lowest of the 18 branches give 66%. By the atoms that move, Ca gives 0.15, Rh gives 1.26 and Ir gives 0.52.", "Transition: the isotropic Eliashberg equations give 15.1 K with an assumed repulsion of μ* = 0.13 at the phonons' root mean square energy, 16.7 K with 0.10 and 13.6 K with 0.16. McMillan's formula gives 13.5 K, and Allen and Dynes's 15.6 K.", "The anisotropic equations, which let the gap vary over the Fermi surface as it can in a clean crystal, and follow the density of states away from the Fermi level, give 15.5 K. At a quarter of that temperature, the middle 90% of the states at the Fermi level have gaps of 2.56 to 3.48 meV, a spread of 29% of their mean.", "The coupling makes the electrons 1 + λ = 2.93 times as heavy, and with that their heat capacity over the temperature is γ = 41.99 mJ/(mol K²) per formula unit. The bands alone give a plasma energy of E = 4.4 eV and a Fermi speed of v = 0.36 × 10⁶ m/s, in the mean over directions. Without defects, the London penetration depth is then ħc√(1 + λ)/E = 76 nm. Mitrović's fit gives a superconducting gap of Δ = 3.06 meV for the isotropic transition, and so a coherence length of ħv/(πΔ(1 + λ)) = 8.43 nm.", "With an eighth of the points on the mesh for the Fermi surface, λ comes out 1% lower, and the transition 0.2 K lower. The full mesh's density of states is within 3% of the converged one. The phonons' own mesh wasn't refined. At q = (0, 0, 1.5) and q = (0.5, 0, 0.5) in the reciprocal axes of the cell that is given, where a distortion would double the primitive cell, the phonons are merely interpolated, so an instability there could be missed.", "Its λ is over 1.3, and one so large is often overstated. In our test, three compounds with one got about two to four times the λ that measurements give. Spin fluctuations are left out, and if they are strong here they would lower the transition, or remove it. Spin–orbit coupling is left out, which may matter with Ir.", "The remaining notes are on the crystal's structure and ground state.", "The crystal lies 7 meV per atom above another structure of this formula, one built by analogy with a form of Ca₂IrAl₃, in space group P6_3/mmc.", "The magnetic order is undecided, since the lowest states are too close to rank with confidence. DFT often gives a metal weak moments that the real one lacks, so this one's may not be real."]}, "run_times": {"this_property": ["r²SCAN single point, 2 runs (6 atoms): 8 s (108 k-points) and 21 s (1,024 k-points) on 4 vCPUs (Intel Xeon).", "r²SCAN relaxation (6 atoms, 7×7×7 k-mesh, 4 steps): 17 s on 4 vCPUs (Intel Xeon).", "r²SCAN DFPT electron–phonon coupling with its ground state, Boltzmann resistivity and Eliashberg equations (6 atoms, 432 k-points, 16-point q-mesh, 8,192-point fine k- and q-mesh): 21 min on 60 vCPUs (Intel Xeon).", "Together these used 21 vCPU-hours."]}}